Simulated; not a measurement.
{"formula": "SrPdZn2Ge", "space_group": "Imm2", "property": "plasma frequency and Fermi velocity", "method": {"name": "r²SCAN", "program": "The DFT code and BoltzTraP2 26.3.1", "known_error": "In our tests on 28 metals, its plasma frequencies missed the measured ones by 13% in the median and were mostly too high, most of all in the magnets Fe and FeSn, at 1.7 and 2.6 times the measured."}, "notes": ["BoltzTraP2 interpolated the bands from 320 irreducible k-points. The sums over the Fermi surface are at 300 K, without spin–orbit coupling. The plasma frequency is Drude's, unscreened. All electrons are taken to have one mean free path λ, which isn't calculated. Correlations that make electrons heavier are left out."], "values": {"plasma_frequency_eV": 4.83, "rms_fermi_velocity_1e5_m_per_s": 6.69, "resistivity_times_mean_free_path_1e-16_ohm_m2": 15.7, "lowest_plasma_frequency_eV": 4.36, "highest_plasma_frequency_eV": 5.18, "resistivity_times_mean_free_path_along_best_axis_1e-16_ohm_m2": 14.1, "resistivity_times_mean_free_path_along_worst_axis_1e-16_ohm_m2": 18.2}, "structure": {"cell": {"a": 4.378, "b": 4.478, "c": 10.152}, "sites": [["Sr", "2a", 0, 0, 0], ["Pd", "2b", 0, 0.5, 0.2596], ["Zn", "2a", 0, 0, 0.6273], ["Zn", "2b", 0, 0.5, 0.7498], ["Ge", "2a", 0, 0, 0.3744]], "relaxed_in": "r²SCAN", "starting_structure": "a calculated one from the Alexandria database"}, "ground_state": {"method": "r²SCAN", "program": "dft", "energy_above_hull_meV_per_atom": 114, "magnetic_order": "none"}, "notes_on_the_results": {"notes": ["The plasma frequency is 5.18 eV along c, 4.92 along b and 4.36 along a, with a root mean square of 4.83. On their own k-mesh, these sums have 0.40 states per eV and atom at the Fermi level.", "The resistivity times λ is 14.1 × 10⁻¹⁶ Ω m² along b, 15.3 along c and 18.2 along a, with a harmonic mean of 15.7."]}, "run_times": {"this_property": ["r²SCAN single point with band energies, 3 runs (5 atoms, 480 k-points): from 12 s (bands at 152 k-points) to 53 s (bands at 320 k-points) on 4 vCPUs (AMD EPYC), summing to 84 s.", "BoltzTraP2, band interpolation and Boltzmann transport, 2 runs (5 atoms, 4 bands): 8 s (152 irreducible k-points) and 9 s (320 irreducible k-points) on 4 vCPUs (AMD EPYC).", "Together these used 6.7 vCPU-minutes."]}}